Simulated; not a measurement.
{"formula": "TaGa2Al", "space_group": "I4/mmm", "property": "electric field gradients and quadrupole couplings", "method": {"name": "r²SCAN", "program": "dft", "known_error": "In our tests on 74 crystals, 83 quadrupole couplings of various elements lay typically 10% from the measured ones, and within 25% four times in five, though small ones can be far off."}, "notes": ["The gradients are for atoms at rest. Vzz is the tensor's principal value of largest size. A coupling is the size of eQVzz/h, for the isotope's tabulated quadrupole moment Q (Stone, IAEA, INDC(NDS)-0833, 2021).", "Spin–orbit coupling is left out, which can move the gradients at and beside Ta. In our tests it moved some heavy elements' by next to nothing, and Bi's in Bi₂Se₃ by over half."], "caution": "Some of these results are doubtful; see the notes after them.", "structure": {"cell": {"a": 3.808, "c": 8.53}, "sites": [["Ta", "2a", 0, 0, 0], ["Ga", "4d", 0, 0.5, 0.25], ["Al", "2b", 0, 0, 0.5]], "relaxed_in": "r²SCAN", "starting_structure": "a calculated one from the Open Quantum Materials Database"}, "values": {"sites": {"Ta": {"Vzz_1e21_V_per_m2": -13.8, "asymmetry": 0.0, "isotope": "181Ta", "quadrupole_coupling_size_MHz": 1058, "highest_NQR_line_MHz": 227}, "Ga": {"Vzz_1e21_V_per_m2": -3.97, "asymmetry": 0.0, "isotope": "69Ga", "quadrupole_coupling_size_MHz": 16.4, "highest_NQR_line_MHz": 8.21}, "Al": {"Vzz_1e21_V_per_m2": 4.58, "asymmetry": 0.0, "Vzz_axis": "along c", "isotope": "27Al", "quadrupole_coupling_size_MHz": 16.2, "highest_NQR_line_MHz": 4.87}}}, "ground_state": {"method": "r²SCAN", "program": "dft", "energy_above_hull_meV_per_atom": 66, "magnetic_order": "none"}, "notes_on_the_results": {"notes": ["By Löwdin's projections, Al's p orbital along the axis of Vzz holds 0.49 electrons, and the two across it 0.72 each on average. These counts move charge from anions to cations, so they compare only between sites with like neighbours, and to about 0.03 electron. In our tests such counts followed large changes of a gradient, but not always those of about 10%.", "At Ta and Ga, a coarser mesh of k-points may change the gradient by up to a quarter, or by 0.04 × 10²¹ V/m² where it is small.", "The remaining notes are on the crystal's structure and ground state.", "The crystal lies 66 meV per atom above another structure of this formula, one from Alexandria in space group I-4m2."]}, "run_times": {"this_property": ["r²SCAN single point with electric field gradients (4 atoms, 16,200 k-points): 10 s on 16 vCPUs (Intel Xeon).", "r²SCAN single point with electric field gradients (4 atoms, 6,912 k-points): 24 s on 4 vCPUs (Intel Xeon).", "r²SCAN single point (4 atoms, 3,888 k-points): 20 s on 4 vCPUs (Intel Xeon).", "Together these used 5.6 vCPU-minutes."]}}